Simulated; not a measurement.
{"formula": "Ge5Si11", "space_group": "P1", "property": "point defect", "of": {"defect": "In on Ge's site", "site": ["Ge", "1a", 0.4946, 0.4347, 0.6924]}, "method": {"name": "HSE06 supercell at one k-point, with the atoms held where r²SCAN left them after a search in PBEsol, and corrected for its size", "program": "VASP 6.6.1, with our DFT code for the band gap and the permittivities, and pydefect 0.10.1 for the correction", "known_error": "Only two deep acceptors' levels were checked, which were 0.06 and 0.13 eV deeper than measured."}, "notes": ["Only the nearest neighbours are listed, so longer bonds may be left out.", "A shallow level's depth isn't the hybrid's own, since the model takes its mass and permittivity from the study in r²SCAN."], "caution": "Some of these results are doubtful; see the notes after them.", "structure": {"cell": {"a": 6.746, "b": 10.303, "c": 10.304, "alpha": 81.78, "beta": 83.73, "gamma": 70.9}, "sites": [["Ge", "1a", 0, 0, 0], ["Ge", "1a", 0.0012, 0.2508, 0.2502], ["Ge", "1a", 0.0026, 0.8747, 0.3741], ["Ge", "1a", 0.3693, 0.6746, 0.7389], ["Ge", "1a", 0.3714, 0.4253, 0.4812], ["Ge", "1a", 0.3719, 0.0438, 0.6136], ["Ge", "1a", 0.4946, 0.4347, 0.6924], ["Ge", "1a", 0.5025, 0.1852, 0.4356], ["Ge", "1a", 0.8723, 0.7317, 0.5513], ["Ge", "1a", 0.8784, 0.3564, 0.674], ["Si", "1a", 0.0007, 0.6251, 0.1264], ["Si", "1a", 0.0001, 0.375, 0.8794], ["Si", "1a", 0.3711, 0.2931, 0.8656], ["Si", "1a", 0.3738, 0.547, 0.1103], ["Si", "1a", 0.3793, 0.17, 0.2312], ["Si", "1a", 0.3799, 0.7965, 0.3584], ["Si", "1a", 0.379, 0.9192, 0.9876], ["Si", "1a", 0.4967, 0.8105, 0.562], ["Si", "1a", 0.4994, 0.3132, 0.0637], ["Si", "1a", 0.4984, 0.0608, 0.8182], ["Si", "1a", 0.5018, 0.9369, 0.188], ["Si", "1a", 0.502, 0.5654, 0.3093], ["Si", "1a", 0.5016, 0.6868, 0.9424], ["Si", "1a", 0.8707, 0.2367, 0.0467], ["Si", "1a", 0.8692, 0.9836, 0.7971], ["Si", "1a", 0.8729, 0.8577, 0.1716], ["Si", "1a", 0.8732, 0.4874, 0.2966], ["Si", "1a", 0.874, 0.608, 0.9261], ["Si", "1a", 0.878, 0.1089, 0.4239], ["Si", "1a", 0.9922, 0.7503, 0.7564], ["Si", "1a", 0.9958, 0.4991, 0.4983], ["Si", "1a", 0.9956, 0.1209, 0.6269]], "relaxed_in": "r²SCAN", "starting_structure": "a calculated one from the Open Quantum Materials Database"}, "values": {"host_band_gap_eV": 1.08, "stable_charges": [0, -1], "transition_levels": [{"charges": "0/-1", "above_valence_band_eV": 0.03, "below_conduction_band_eV": 1.05, "kind": "shallow acceptor"}]}, "ground_state": {"method": "r²SCAN", "program": "our DFT code", "energy_above_hull_meV_per_atom": 7, "magnetic_order": "none"}, "notes_on_the_results": {"notes": ["Charges from +1 to −1 were calculated, in a supercell of 64 atoms whose images lie 10.3 Å apart. There, at one mean-value k-point, away from Γ, VASP relaxed eight defect structures with PBEsol, and then, with r²SCAN, the best at each charge that the defect held. A relaxation stops, often at its first step in the second functional, once it is predicted to gain under 4 meV more in the first or 8 meV in the second, and that gain is counted. One that runs out of steps may have up to 50 meV left. The size correction (after Kumagai and Oba) uses a static permittivity of 12.6 to 12.7 by axis. Of three sites it is on the one that is lowest at a charge of −1, by 0.15 and 0.16 eV in PBEsol. Its other charges were started only there, and on another site its levels may differ. Of the ten sites that Ge has, only three were calculated.", "VASP then ran HSE06 on two of the defect's structures and on the perfect cell, with the atoms held. Those are the states that were stable in r²SCAN or might become so, and the hybrid hasn't tested any other charge. The valence-band top is the perfect cell's highest level, moved by r²SCAN's step from its k-point to the true top, and the gap of 1.1 eV is HSE06's by our DFT code.", "As the Fermi level rises through the gap, the defect's charge goes from 0 to −1. (0/−1) is shallow: no deeper state of its hole was found, and a hydrogen-like model with a calculated band mass of 0.36 free-electron masses binds it by roughly 0.03 eV. No positive state was found to be stable in the gap.", "Counting from the valence-band top, the study from r²SCAN's energies, in the same gap, has (0/−1) shallow, about 0.03 eV from the valence-band top by a hydrogen-like model.", "At a charge of −1, it has 1 Si at 2.53 Å and 3 Ge at 2.55 Å, where Ge had 1 Si at 2.39 Å and 3 Ge at 2.44 Å.", "In HSE06 some of the charge is in a band at a charge of 0, so that state is left out.", "These further numbers aren't settled. A state at a charge of 0 isn't counted, since some of the charge is in a band. If it is counted, then by HSE06's own states, at 0 and −1, (0/−1) lies 0.19 eV above the valence-band top. The energy of so spread a hole depends on the cell. At its one k-point, the perfect crystal's highest filled level lies 0.20 eV below the valence-band top, and the hole gains up to 0.10 eV by exchange with itself.", "The remaining notes are on the crystal's structure and ground state.", "At its size, the gap in r²SCAN is typically 20 to 40% too narrow, by our tests, and can be under half the real one."]}, "run_times": {"this_property": ["Our DFT code, r²SCAN single point (32 atoms, 18 k-points): 14 s on 16 vCPUs (AMD EPYC).", "Our DFT code, HSE06 single point with band energies (32 atoms, 16 k-points, bands at 7 k-points): 7.6 min on 32 vCPUs (AMD EPYC).", "Our DFT code, r²SCAN single point with band energies (32 atoms, 32 k-points, bands at 4 k-points): 20 s on 16 vCPUs (AMD EPYC).", "Our DFT code, r²SCAN DFPT Γ-point phonons, permittivity and Born charges with their ground state (32 atoms, 40 k-points, 105-point k-mesh for the density and further k-points of its own for the field's response): 24 min on 16 vCPUs (AMD EPYC).", "pydefect, finite-size charge corrections, 8 runs: 2 to 3 s each on 4 vCPUs (AMD EPYC), summing to 22 s.", "Its runs, timed or not, include those on the perfect crystal, and the semilocal search for the defect's structures."]}}